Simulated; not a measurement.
{"formula": "Y3Pd4Ge4", "space_group": "Immm", "property": "Bader charges", "method": {"name": "r²SCAN, with Bader's analysis of the density", "program": "our DFT code", "known_error": "In our tests on over 100 crystals, our DFT code's and VASP's mean charges of an element differed by 0.01 e in the median, and by about 0.3 e at most, in perchlorates, where our DFT code's match a calculation with all the electrons."}, "notes": ["Sites are numbered by element in the order of the structure's list, and are given only where an element's atoms differ by 0.05 e or more.", "A Bader charge is not an oxidation state: in a salt it's usually smaller, and in an alloy it also counts how the atoms share the space.", "Our own script averages the atoms' charges, and gives any maximum of the density on a bond between two like atoms of a non-metal or metalloid to those atoms.", "Electrons between the atoms, as in an electride, count as an atom's unless the density has a maximum there."], "structure": {"cell": {"a": 4.169, "b": 7.064, "c": 13.935}, "sites": [["Y", "2a", 0, 0, 0], ["Y", "4j", 0.5, 0, 0.3738], ["Pd", "8l", 0, 0.2992, 0.3238], ["Ge", "4h", 0, 0.1878, 0.5], ["Ge", "4i", 0, 0, 0.218]], "relaxed_in": "r²SCAN", "starting_structure": "a calculated one from the Alexandria database"}, "values": {"mean_charges_e": {"Y": 1.72, "Pd": -0.7, "Ge": -0.59}, "charges_of_unlike_sites_e": {"Ge1": -1.04, "Ge2": -0.15}, "mean_basin_volumes_Å3": {"Y": 15.2, "Pd": 19.7, "Ge": 20.2}}, "ground_state": {"method": "r²SCAN", "program": "our DFT code", "energy_above_hull_meV_per_atom": 0, "magnetic_order": "none"}, "run_times": {"this_property": ["Our DFT code, r²SCAN single point with Bader charges (11 atoms, 432 k-points): 40 s on 4 vCPUs (AMD EPYC)."]}}